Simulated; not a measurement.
{"formula": "Cm5Nb2O12", "space_group": "C2/m", "property": "electric field gradients and quadrupole couplings", "method": {"name": "r²SCAN", "program": "dft", "known_error": "In our tests on 74 crystals, none a known magnet or with a U, 83 quadrupole couplings lay typically 10% from the measured ones, but small ones can be far off, and in four salts with nearly degenerate d orbitals Fe's Mössbauer splittings were mostly 1.6 to 3 times too large."}, "notes": ["The gradients are for atoms at rest. Vzz is the tensor's principal value of largest size. A coupling is the size of eQVzz/h, for the isotope's tabulated quadrupole moment Q (Stone, IAEA, INDC(NDS)-0833, 2021). A site's number counts its element's sites in the structure's order.", "Spin–orbit coupling is left out, which can move the gradients at and beside Cm. In our tests it moved some heavy elements' by next to nothing, and Bi's in Bi₂Se₃ by over half.", "The gradients are those of the magnetic state, whose order, uneven filling of the orbitals or slight distortion can give a site a gradient or an asymmetry that the structure's symmetry forbids. Where it makes a site's atoms differ, the largest is given. An NQR line leaves out the hyperfine field of that order, which would split it.", "The remaining notes are on the crystal's structure and ground state.", "Nearly all the compounds of Cm from which the hull is built are copies of like elements' compounds, so a missing competing phase is likelier than usual.", "r²SCAN can choose the wrong magnetic order, or give one to a crystal that really has none."], "caution": "Some of these results are doubtful; see the notes after them.", "structure": {"cell": {"a": 12.667, "b": 6.014, "c": 7.61, "beta": 107.48}, "sites": [["Cm", "2a", 0, 0, 0], ["Cm", "4i", 0.3042, 0, 0.139], ["Cm", "4i", 0.3082, 0, 0.6713], ["Nb", "4h", 0, 0.2348, 0.5], ["O", "4i", -0.0003, 0, 0.3093], ["O", "4i", 0.499, 0, 0.6801], ["O", "8j", 0.1549, 0.2509, 0.0762], ["O", "8j", 0.1614, 0.2622, 0.5812]], "relaxed_in": "r²SCAN", "starting_structure": "a guess, made by putting other elements into another crystal's structure, with its cell estimated from like compounds, by learned potentials and a fit to DFT's volumes"}, "values": {"sites": {"Cm1": {"Vzz_1e21_V_per_m2": null}, "Cm2": {"Vzz_1e21_V_per_m2": null}, "Cm3": {"Vzz_1e21_V_per_m2": null}, "Nb": {"Vzz_1e21_V_per_m2": -6.5, "asymmetry": 0.11, "Vzz_axis": "towards a neighbouring O", "isotope": "93Nb", "quadrupole_coupling_size_MHz": 50.3, "highest_NQR_line_MHz": 8.38}, "O1": {"Vzz_1e21_V_per_m2": -1.67, "asymmetry": 0.51, "isotope": "17O", "quadrupole_coupling_size_MHz": 1.03, "highest_NQR_line_MHz": 0.297}, "O2": {"Vzz_1e21_V_per_m2": 1.06, "asymmetry": 0.18, "isotope": "17O", "quadrupole_coupling_size_MHz": 0.657, "highest_NQR_line_MHz": 0.196}, "O3": {"Vzz_1e21_V_per_m2": -0.77, "asymmetry": 0.49, "isotope": "17O", "quadrupole_coupling_size_MHz": 0.476, "highest_NQR_line_MHz": 0.137}, "O4": {"Vzz_1e21_V_per_m2": -1.78, "asymmetry": 0.77, "isotope": "17O", "quadrupole_coupling_size_MHz": 1.1, "highest_NQR_line_MHz": 0.303}}}, "ground_state": {"method": "r²SCAN", "program": "dft", "energy_above_hull_meV_per_atom": 1, "magnetic_order": "antiferromagnetic", "kind_of_order_is_decided_in_this_method": false}, "notes_on_the_results": {"notes": ["In 10²¹ V/m², Vzz comes out as −29.7 (asymmetry 0.91) at Cm1, +12.1 (asymmetry 0.35) at Cm2 and +10.9 (asymmetry 0.19) at Cm3. That isn't given as a value, since the f shell may be partly filled, and this calculation can't be relied on for which of its orbitals are filled.", "By Löwdin's projections, Nb's d orbitals hold 3.19 electrons, and dxy + dx²−y² − (dxz + dyz)/2 − dz² is +0.22, with z along the axis of Vzz. These counts move charge from anions to cations, so they compare only between sites with like neighbours, and to about 0.03 electron. A positive imbalance makes Vzz more positive, but uneven p orbitals, which aren't counted, often outweigh it.", "Where the asymmetry is near 1, Vzz's sign and axis say little.", "The remaining notes are on the crystal's structure and ground state.", "The magnetic order is undecided, since the lowest states are too close to rank with confidence.", "The gap depends on the order: in r²SCAN and on the same k-points, another state, with a net moment of 6.0 μB per formula unit, has a gap that is 0.19 eV narrower.", "At its size, the gap in r²SCAN is typically 20 to 40% too narrow, by our tests, and can be under half the real one."]}, "run_times": {"this_property": ["r²SCAN single point with electric field gradients (38 atoms, 90 k-points, spin-polarised): 5.0 min on 16 vCPUs (Intel Xeon).", "r²SCAN single point (38 atoms, 90 k-points, spin-polarised): 5.1 min on 16 vCPUs (Intel Xeon).", "Together these used 2.7 vCPU-hours."]}}